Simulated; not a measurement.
{"formula": "NaTi5Se8", "space_group": "C2/m", "property": "plasma frequency and Fermi velocity", "method": {"name": "r²SCAN", "program": "The DFT code and BoltzTraP2 26.3.1", "known_error": "In our tests on 28 metals, its plasma frequencies missed the measured ones by 13% in the median and were mostly too high, most of all in the magnets Fe and FeSn, at 1.7 and 2.6 times the measured."}, "notes": ["BoltzTraP2 interpolated the bands from 514 irreducible k-points. The sums over the Fermi surface are at 300 K, without spin–orbit coupling. The plasma frequency is Drude's, unscreened. All electrons are taken to have one mean free path λ, which isn't calculated. Correlations that make electrons heavier are left out.", "These are the figures of the magnetic order that is given, and can change much with that order.", "The remaining notes are on the crystal's structure and ground state.", "Without a U, r²SCAN can turn an insulating sulfide or selenide with moments into a metal, as r²SCAN did GaV₄S₈ in our tests, though most such metals had no gap in HSE06 either.", "r²SCAN can give a metal moments that are too large, or that the real one lacks, and can choose the wrong order."], "caution": "The crystal's structure or ground state is in some doubt; see the notes after the results.", "structure": {"cell": {"a": 18.872, "b": 3.623, "c": 9.08, "beta": 104.78}, "sites": [["Na", "2a", 0, 0, 0], ["Ti", "2d", 0, 0.5, 0.5], ["Ti", "4i", 0.1488, 0, 0.4812], ["Ti", "4i", 0.2097, 0, 0.8523], ["Se", "4i", 0.0748, 0, 0.6714], ["Se", "4i", 0.2616, 0, 0.3446], ["Se", "4i", 0.3403, 0, 0.0037], ["Se", "4i", 0.4185, 0, 0.6944]], "relaxed_in": "r²SCAN", "starting_structure": "a calculated one from the Materials Project"}, "values": {"plasma_frequency_eV": 1.33, "rms_fermi_velocity_1e5_m_per_s": 2.23, "resistivity_times_mean_free_path_1e-16_ohm_m2": 68.2, "lowest_plasma_frequency_eV": 0.65, "highest_plasma_frequency_eV": 2.07, "resistivity_times_mean_free_path_along_best_axis_1e-16_ohm_m2": 30.3, "resistivity_times_mean_free_path_along_worst_axis_1e-16_ohm_m2": 215, "spin_polarisation_of_current_percent": -16}, "ground_state": {"method": "r²SCAN", "program": "dft", "energy_above_hull_meV_per_atom": 16, "magnetic_order": "ferromagnetic", "kind_of_order_is_decided_in_this_method": false}, "notes_on_the_results": {"notes": ["The plasma frequency is 2.07 eV along b, 0.77 at 6° from the normal to the bc plane and 0.65 at 6° from c, with a root mean square of 1.33.", "The resistivity times λ is 30.3 × 10⁻¹⁶ Ω m² along b, 157 normal to the bc plane and 215 along c, with a harmonic mean of 68.2.", "The mean plasma frequency is 0.86 eV for the majority spin and 1.01 eV for the minority spin, which add in squares. In these sums the two spins have 0.19 and 0.10 states per eV and atom, with root-mean-square velocities of 1.77 and 2.92 × 10⁵ m/s. With one relaxation time, the current's spin polarisation is 16%, in favour of the minority spin.", "The remaining notes are on the crystal's structure and ground state.", "The magnetic order is undecided, since the lowest states are too close to rank with confidence."]}, "run_times": {"this_property": ["r²SCAN single point with band energies, 5 runs (14 atoms, 432 k-points, spin-polarised): from 45 s (bands at 74 k-points) to 1.9 min (bands at 514 k-points) on 16 vCPUs (AMD EPYC), summing to 6.5 min.", "BoltzTraP2, band interpolation and Boltzmann transport, 3 runs (14 atoms, 13 bands): from 4 s (74 irreducible k-points) to 4 s (514 irreducible k-points) on 4 vCPUs (Intel Xeon), summing to 12 s.", "Together these used 1.7 vCPU-hours."]}}